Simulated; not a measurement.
{"property": "core-level binding energies and their shifts (XPS)", "surface": "amorphous InGaZnO₄ with 6.9 OH per nm²", "species": "iPrOH (isopropanol), adsorbed whole. Its O is bonded to 1 Ga of the surface. It donates 1 hydrogen bond.", "structure_from": "r²SCAN+rVV10 in our DFT code relaxed it, after a search with a learned potential. It's the lowest structure found in which the adsorbate stays whole, and its reactions, which may lead lower, weren't searched for. In that functional it lies at -1.14 eV from the clean slab and the free adsorbate.", "series": ["Core levels after adsorption of water and the alcohols, ROH, on amorphous InGaZnO₄ with 6.9 OH per nm², changing the group R", "Core levels after adsorption of iPrOH on hydroxylated amorphous oxides, changing the oxide"], "slab": "The slab was cut from a glass that the learned potential PET-MAD-S 1.6 quenched from the melt, and that r²SCAN+rVV10 relaxed to zero stress. Its lower part is held, and carries three split water molecules. That potential placed the water, and annealed the slab, and r²SCAN+rVV10 then chose among several forms. Here its cell has 56 O, 12 Zn, 12 In, 12 Ga, 22 H and 3 C in all, on 1.16 nm², which makes 0.86 of the added species per nm². This is one patch of 1.2 nm² of one glass, whose sites differ from each other and from other patches'. The clean face is metastable, as a rearranged form of a slab of 105 atoms lies about 0.4 eV lower in r²SCAN+rVV10.", "definition": "A binding energy is the energy that takes one electron out of that atom's core shell, with the other electrons relaxed and the nuclei held, as in the main line of an X-ray photoelectron spectrum (XPS). It counts from the clean face's vacuum level, with the substrate's own lines held where they are on the clean face, as spectra are aligned in practice. A measured spectrum counts from the sample's Fermi level, and so lies several eV lower, so it's the distances between the lines here, the substrate's included, that compare with one. A shift is this line less the other, so that a positive one is a higher binding energy. Its initial-state part is the change in the depth of the shell's Kohn–Sham level without a hole, and its final-state part is the rest, which is negative where the hole is better screened. Satellites, multiplets and vibrations are left out.", "method": "Plane-wave PAW DFT in VASP 6.6.1, in r²SCAN, HSE06 and PBEsol, all on that one structure, with a cutoff of 450 eV, real-space projectors, Gaussian smearing of 0.05 eV, the Γ point, and the Coulomb kernel cut off across the vacuum. The PAW files are O, Zn, In_d, Ga_d, H and C. Each energy is the difference of two self-consistent total energies, with and without the hole (ΔSCF). The hole is spherical and has no spin, and the rest of the core is frozen. The runs have no spin. The electron leaves the slab. Our own classical correction turns the thin slab, with a hole in every cell, into a thick solid with one hole. It treats the hole as a charge in a layered dielectric (after Komsa and Pasquarello, Phys. Rev. Lett. 110, 095505, 2013), whose permittivity is the slab's own answer to a field in r²SCAN. With a hole the bands' fillings are held, with few or no empty bands, so VASP's warnings of too few bands and of their order are expected. The energy is minimised until a step gains under 3 meV, or for at most 16 steps (twice, if those still gain over 30), in PBEsol from the ground state's orbitals, and then in each other functional from the last one's. That aims at the state which grows out of the ground state, though where the hole pulls an empty level down, electrons can drift into it. Charges are Bader's, from critic2, and count the hole's own. They're only a rough guide to a shift, since a hole makes its atom's basin swell, and the border between two atoms of one element moves easily. So a species' gain of Bader electrons overstates what the hole draws from the slab, most of all where its atom is bonded to the surface. A bond here is a distance within about 0.4 Å of the sum of two covalent radii.", "scale": "The calculation gives only differences, so each functional is made to match one measured line of each element, which no shift depends on: O 1s at 539.9 eV in H2O gas (as given by Ozaki et al., 2016); C 1s at 290.84 eV in CH4 gas (as given by Wang and Chong, 2025); Ga 2p3/2 at 1116.4 eV from the Fermi level in gallium (as given by the X-Ray Data Booklet), with HSE06 made to match r²SCAN on GaMe3 gas instead; In 3d5/2 at 443.9 eV from the Fermi level in indium (as given by the X-Ray Data Booklet), with HSE06 made to match r²SCAN on InMe3 gas instead; Zn 2p3/2 at 1021.8 eV from the Fermi level in zinc (as given by the X-Ray Data Booklet), with HSE06 made to match r²SCAN on ZnMe2 gas instead. ", "known_errors": "Our lab check was on OH, water and small molecules on oxides, half of them on TiO₂. r²SCAN missed 14 measured shifts between two lines of one element in one sample by 0.30 eV on average, or 11% of their mean size (HSE06 by 0.31 eV and PBEsol by 0.29 eV), and by 1.1 at most, and had the right sign in 14 of the 14 of 0.2 eV or more. It missed 4 distances between lines of unlike elements by 0.34 eV on average, or 0.16% (HSE06 by 0.26 eV and PBEsol by 0.53 eV), and by 0.5 at most. That met our own marks. It had no case like this one, with such a species on this sort of substrate, so these values' errors may be larger. The scale of Ga, In and Zn is set in a metallic crystal, and carries over to other materials less well. On such scales r²SCAN's binding energies of gases were off from measurements by -0.1 to +0.1 eV for Sn, -1.2 to -0.3 eV for Ti, -1.1 to -0.3 eV for Cr, +0.3 to +0.4 eV for Fe and +0.2 to +0.9 eV for Co (at most 0.3%), and no other element was tested. A distance between such a line and another element's has that error too, and shifts between like compounds should be surer. On the molecules by which we chose the PAW files, r²SCAN's shifts differed on average from those of all-electron PySCF, whose whole core relaxes, by 0.03 eV for O (2%; 8 molecules; 0.05 eV in the final-state part alone), 0.05 eV for C (1%; 10 molecules; 0.03 eV in the final-state part alone), 0.04 eV for Ga (2%; 4 molecules; 0.29 eV in the final-state part alone), 0.04 eV for In (2%; 3 molecules; 0.08 eV in the final-state part alone) and 0.14 eV for Zn (6%; 3 molecules; 0.29 eV in the final-state part alone). In tests on a few insulators and semiconductors, a line moved by 0.03 eV on average and 0.16 at most with the holes twice as far apart, at the same coverage (21 holes, in PBEsol); by 0.03 eV on average and 0.10 at most with a thicker slab (9 holes, in PBEsol); by 0.01 eV on average and 0.08 at most with a finer k-mesh (15 holes, in PBEsol); by 0.03 eV on average and 0.13 at most with a cutoff of 600 eV and exact projectors (9 holes, in r²SCAN). Between our thin slabs of one compound, the distance of the substrate's own lines from each other varies by up to about 0.4 eV (0.7 in SrTiO₃). No shift of a surface species from a free molecule was checked against measurements, and such a one also has the error of the face's vacuum level. The lines are for this coverage, and include the field of the species in the other cells. In three PBEsol tests outside metals, a quarter of the coverage moved a line by 0.14 to 0.37 eV, or 14 to 27% of the species' change to the vacuum level. A line also depends on its structure: bonds 0.02 Å shorter moved one molecule's Hf 4f by 0.22 eV.", "substrate": {"about": "Its own lines are of a hole on one atom near the clean slab's middle, which is only 5 Å under its outermost atoms, moved by their initial-state shifts to the mean of that element's atoms there.", "binding_energy_eV": {"In 3d5/2": {"r²SCAN": 448.97, "HSE06": 449.05, "PBEsol": 448.82}, "Ga 2p3/2": {"r²SCAN": 1121.72, "HSE06": 1121.84, "PBEsol": 1121.49}, "Zn 2p3/2": {"r²SCAN": 1025.85, "HSE06": 1025.97, "PBEsol": 1025.75}, "O 1s": {"r²SCAN": 534.55, "HSE06": 534.54, "PBEsol": 534.64}}, "standard_deviation_of_those_atoms'_levels_in_r²SCAN_eV": {"In": 0.35, "Ga": 0.36, "Zn": 0.21, "O": 0.43}, "electronic_permittivity_in_the_slab's_middle_in_r²SCAN": 4.0, "change_of_the_vacuum_level_from_the_clean_face's_in_r²SCAN_eV": -0.44}, "lines": [{"line": "O 1s", "atom": "O1", "which_is": "O in iPrOH, bonded to H and C, and to Ga of the surface", "atoms_like_it_with_itself": 1, "bond_lengths_ang": {"H": [0.99], "C": [1.45], "surface Ga": [2.11]}, "hydrogen_bonds": ["donated to O, 1.65 Å from the H"], "height_over_the_clean_face's_outermost_heavy_atom_ang": -0.2, "binding_energy_eV": {"r²SCAN": 537.85, "HSE06": 537.88, "PBEsol": 537.79}, "shifts": [{"from": "the substrate's own line", "eV": {"r²SCAN": 3.3, "HSE06": 3.35, "PBEsol": 3.15}, "initial-state_part_in_r²SCAN_eV": 1.76, "final-state_part_in_r²SCAN_eV": 1.54}, {"from": "free iPrOH's O bonded to H and C", "eV": {"r²SCAN": -0.65, "HSE06": -0.61, "PBEsol": -0.77}, "initial-state_part_in_r²SCAN_eV": 1.18, "final-state_part_in_r²SCAN_eV": -1.83}], "in_r²SCAN": {"bader_charge_without_and_with_the_hole_e": [-1.24, null], "species'_gain_of_bader_electrons_with_the_hole": 0.18, "correction_for_the_hole's_images_already_included_eV": 2.88}}, {"line": "C 1s", "atom": "C2", "which_is": "C in iPrOH, bonded to H, O and 2 C", "atoms_like_it_with_itself": 1, "bond_lengths_ang": {"H": [1.1], "O": [1.45], "C": [1.51, 1.52]}, "height_over_the_clean_face's_outermost_heavy_atom_ang": 0.5, "binding_energy_eV": {"r²SCAN": 291.77, "HSE06": 291.89, "PBEsol": 291.68}, "shifts": [{"from": "free iPrOH's C bonded to H, O and 2 C", "eV": {"r²SCAN": -0.48, "HSE06": -0.42, "PBEsol": -0.63}, "initial-state_part_in_r²SCAN_eV": 0.83, "final-state_part_in_r²SCAN_eV": -1.31}], "in_r²SCAN": {"bader_charge_without_and_with_the_hole_e": [0.49, -0.59], "species'_gain_of_bader_electrons_with_the_hole": 0.13, "correction_for_the_hole's_images_already_included_eV": 2.98}}, {"line": "C 1s", "atom": "C3", "which_is": "C in iPrOH, bonded to 3 H and C", "atoms_like_it_with_itself": 2, "bond_lengths_ang": {"H": [1.09, 1.09, 1.09], "C": [1.51]}, "height_over_the_clean_face's_outermost_heavy_atom_ang": 1.0, "binding_energy_eV": {"r²SCAN": 290.15, "HSE06": 290.22, "PBEsol": 290.06}, "shifts": [{"from": "free iPrOH's C bonded to 3 H and C (the mean of 2 such atoms, at 290.64 eV in r²SCAN, which lie from 290.56 to 290.73)", "eV": {"r²SCAN": -0.49, "HSE06": -0.43, "PBEsol": -0.61}, "initial-state_part_in_r²SCAN_eV": 0.64, "final-state_part_in_r²SCAN_eV": -1.13}], "in_r²SCAN": {"bader_charge_without_and_with_the_hole_e": [0.02, -1.11], "species'_gain_of_bader_electrons_with_the_hole": 0.1, "correction_for_the_hole's_images_already_included_eV": 3.05}}, {"line": "Ga 2p3/2", "atom": "Ga4", "which_is": "surface Ga bonded to 4 O, and to O of the species", "atoms_like_it_with_itself": 1, "bond_lengths_ang": {"O": [1.86, 1.89, 1.91, 1.96], "species O": [2.11]}, "height_over_the_clean_face's_outermost_heavy_atom_ang": -2.3, "binding_energy_eV": {"r²SCAN": 1122.25, "HSE06": 1122.41, "PBEsol": 1122.02}, "shifts": [{"from": "the substrate's own line", "eV": {"r²SCAN": 0.53, "HSE06": 0.57, "PBEsol": 0.53}, "initial-state_part_in_r²SCAN_eV": 0.29, "final-state_part_in_r²SCAN_eV": 0.24}], "in_r²SCAN": {"bader_charge_without_and_with_the_hole_e": [1.94, 2.33], "correction_for_the_hole's_images_already_included_eV": 2.59}}], "agreement_of_the_functionals": {"shifts_whose_sign_they_agree_on": 5, "shifts_whose_sign_they_disagree_on": 0, "their_mean_span": "0.16 eV, or 15% of the shifts' mean size"}, "clean_face's_top_atoms'_binding_energies_in_r²SCAN_eV": ["O bonded to H, Ga and In, 2.7 Å deep: 535.99", "O bonded to H, Ga and In, 0.3 Å deep: 537.20", "Ga bonded to 4 O, 2.0 Å deep: 1121.90", "Ga bonded to 4 O, 2.5 Å deep: 1122.23", "O bonded to H and Ga, 0.0 Å deep: 536.09", "O bonded to H and Ga, 0.4 Å deep: 536.46", "O bonded to H and 2 Zn, 1.8 Å deep: 536.45", "O bonded to H, In and Zn, 0.5 Å deep: 535.83", "Ga bonded to 5 O, 1.8 Å deep: 1122.26"], "structure": {"about": "In Å, with z along the outward normal. The atoms with lines are numbered, and the rest of the species and the slab's nearest atoms follow.", "cell_ang": [[10.829, 0.0, 0.0], [0.318, 10.751, 0.0], [0.0, 0.0, 24.0]], "atoms": ["O1 0.00 0.00 0.00", "C2 -0.45 -1.16 0.74", "C3 -1.86 -0.94 1.25", "Ga4 0.31 -0.02 -2.09", "C 0.55 -1.43 1.85", "H -1.90 -0.08 1.93", "H -2.55 -0.77 0.42", "H -2.20 -1.81 1.81", "H -0.46 -1.99 0.03", "H 1.54 -1.57 1.44", "H 0.57 -0.58 2.55", "H 0.27 -2.32 2.41", "H -0.53 0.80 0.25", "O -0.84 2.42 0.31", "O 1.05 1.68 -1.94", "O -1.53 -0.41 -2.30", "O 1.74 -1.26 -1.82", "O 0.74 -0.13 -4.00", "H -1.56 3.03 0.45", "H 1.00 -4.08 0.77", "O -4.54 -0.18 -1.05", "Zn 1.20 -3.07 -1.61", "O -0.61 -3.30 -2.27", "Ga 0.45 3.03 -0.82", "H 3.42 -3.00 0.21", "H -4.57 0.66 -0.58", "O 1.66 -4.02 0.08", "H -2.79 -3.79 -0.11", "H 3.12 0.94 0.65", "Ga 0.55 1.55 -4.81", "In 2.62 -1.18 -3.87", "Ga -3.40 -0.16 -2.55", "In -1.51 -2.05 -3.72", "O -0.95 2.34 -4.09", "Ga 2.95 1.99 -1.60", "O 4.20 -2.72 -0.29", "O -2.59 -4.70 -0.32"]}, "run_times": ["the ground state of a slab in VASP, in PBEsol and then r²SCAN and then HSE06, with its answer to a field (117 atoms): 2,160 s on 16 vCPUs (AMD EPYC).", "a core hole of a slab in VASP, in PBEsol and then r²SCAN and then HSE06, 4 runs (117 atoms): 760 to 1,229 s each on 16 vCPUs (AMD EPYC, Intel Xeon)."]}